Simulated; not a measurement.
{"formula": "NaYbMnO3", "space_group": "Cmcm", "property": "magnetic ground state among collinear orders", "method": {"name": "r²SCAN+U (U = 1.7 eV on Mn)", "program": "dft", "known_error": "On oxides and halides with a U in our tests, it told rightly whether a magnet has a net moment or is an antiferromagnet in 158 of 184, missed measured ordered moments by 0.3 μB on average, and gave an order to 10 of 11 that really have none."}, "notes": ["The moments are spins alone, and a site's is that within a sphere whose radius is about 0.4 of its atom's shortest bond.", "The values with spin–orbit coupling rest on a further run, with no atom moved and the spins started along c. All the others leave it out.", "r²SCAN binds trivalent Yb too weakly, by about 0.6 eV for each Yb atom beyond its usual error, and divalent YbCl₂ by 0.4, in our tests against measurement. It also puts Yb's filled 4f levels too high, which narrows the gap of a compound of divalent Yb or closes it.", "Beside the open 4f shell of trivalent Ce, Eu or Yb, the gap in r²SCAN+U usually opens at the 4f levels, and was 4 to 8 times too narrow in our tests on five oxides."], "caution": "Some of these results are doubtful; see the notes after them.", "structure": {"cell": {"a": 3.437, "b": 12.895, "c": 8.8}, "sites": [["Na", "4c", 0, 0.3522, 0.25], ["Yb", "4a", 0, 0, 0], ["Mn", "4c", 0, 0.6036, 0.25], ["O", "4c", 0, 0.9892, 0.25], ["O", "8f", 0, 0.3909, 0.5316]], "relaxed_in": "r²SCAN+U (U = 1.7 eV on Mn)", "starting_structure": "a calculated one from the Open Quantum Materials Database"}, "values": {"magnetic_order": "antiferromagnetic", "kind_of_order_is_decided_in_this_method": true, "net_moment_μB_per_formula_unit": 0.0, "site_moments_μB": {"Yb": [0.9, -0.9], "Mn": [3.71, -3.71]}, "with_spin_orbit": {"sizes_of_spin_moments_μB": {"Yb": 0.83, "Mn": 3.71}}, "without_it_on_the_same_k_points": {"sizes_of_spin_moments_μB": {"Yb": 0.9, "Mn": 3.71}}, "list_of_orders": [{"order": "spins opposed in all of the Mn–Mn pairs at 3.46 Å, all at 5.16 Å, half at 6.09 Å, half of the Mn–Yb pairs at 3.10 Å and none at 5.65 Å", "energy_meV_per_magnetic_atom": -37}, {"order": "spins opposed in all of the Mn–Mn pairs at 3.46 Å, none at 5.16 Å, half at 6.09 Å, half of the Mn–Yb pairs at 3.10 Å and half at 5.65 Å", "energy_meV_per_magnetic_atom": -36}, {"order": "spins opposed in none of the Mn–Mn pairs at 3.46 Å, none at 5.16 Å, all at 6.09 Å, all of the Mn–Yb pairs at 3.10 Å and none at 5.65 Å", "energy_meV_per_magnetic_atom": -17.6}, {"order": "Mn opposed to Yb (spins opposed in none of the Mn–Mn pairs at 3.46 Å, none at 5.16 Å, none at 6.09 Å, all of the Mn–Yb pairs at 3.10 Å and all at 5.65 Å)", "energy_meV_per_magnetic_atom": -16.4}, {"order": "parallel spins", "energy_meV_per_magnetic_atom": 0}]}, "ground_state": {"method": "r²SCAN+U", "program": "dft", "energy_above_hull_meV_per_atom": 231}, "notes_on_the_results": {"notes": ["By their coarse meshes of k-points, the list's energies can be several meV off.", "The crystal's relaxation moved far from the starting structure.", "Mn spins are opposed in all of the Mn–Mn pairs at 3.44 Å. Yb spins are opposed in all of the Yb–Yb pairs at 3.44 Å and in none at 4.40 Å.", "This is the lowest state found from 15 collinear starts. The list's distances and energies, per Yb or Mn atom, are from rougher runs with fewer k-points, on the structure relaxed from parallel spins. The order that ends lowest has all of Mn–Mn at 3.46 Å, all at 5.16 Å, half at 6.09 Å, half of Mn–Yb at 3.10 Å and all at 5.65 Å opposed. With the two compared states relaxed and with the full k-points, this state lies 40 meV per Yb or Mn atom below parallel spins. The list leaves out further states, from −8.8 up.", "In its magnetic order, a distortion strains the crystal by up to 0.3%, which is averaged out in the structure that is given."]}}